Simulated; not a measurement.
{"formula": "MnAl", "space_group": "R-3m", "property": "relaxed structure and formation energy", "method": {"name": "r²SCAN", "program": "dft", "known_error": "On magnetic metals in our tests, it missed measured formation enthalpies by 0.08 eV per atom and volumes by 2% on average. Its competing phases and elements may have used any of our builds. Put on one zero, their energies agreed within 0.13 meV per atom in nine of ten, but about one magnetic run in fifty ended in another state."}, "notes": ["A learned potential took the relaxation's first steps, and DFT finished it. No distortion of lower symmetry was looked for, except any that an order of spins or orbitals brings, so the crystal may be unstable against one.", "The hull is built from a list of measured and predicted phases of these elements, in the same method. Most of those were relaxed by a learned potential and then loosely by DFT, which in a few left the potential's cell as it was.", "In our tests the cohesive energies of 22 transition metals missed by 0.4 eV per atom on average, and a compound carries its elements' errors in proportion.", "The states at the Fermi level are averaged over about 0.1 eV.", "A label such as Mn1 counts that element's sites, in the structure's order.", "The formation energy is relative to antiferromagnetic δ-Mn (lower in r²SCAN than its usual form) and fcc Al.", "r²SCAN can give a metal moments that are too large, or that the real one lacks, and can choose the wrong order.", "r²SCAN's large moments on Mn made several metals' volumes over 5% too large in our tests."], "caution": "Some of these results are doubtful; see the notes after them.", "structure": {"cell": {"a": 12.645, "c": 7.948}, "sites": [["Mn", "3a", 0, 0, 0], ["Mn", "18h", 0.0745, 0.9255, 0.2431], ["Mn", "18h", 0.118, 0.882, 0.5648], ["Al", "3b", 0, 0, 0.5], ["Al", "18f", 0.3765, 0, 0], ["Al", "18h", 0.1154, 0.8846, 0.9209]], "relaxed_in": "r²SCAN", "before_relaxation": {"source": "a guess, made by putting other elements into another crystal's structure, and relaxing or resizing it with learned potentials", "space_group": "R-3m", "cell": {"a": 12.725, "c": 7.903}, "sites": [["Mn", "3a", 0, 0, 0], ["Mn", "18h", 0.0759, 0.9241, 0.2477], ["Mn", "18h", 0.12, 0.88, 0.5633], ["Al", "3b", 0, 0, 0.5], ["Al", "18f", 0.3745, 0, 0], ["Al", "18h", 0.1145, 0.8855, 0.919]]}}, "values": {"formation_energy_eV_per_atom": -0.232, "energy_above_hull_meV_per_atom": 92, "cohesive_energy_eV_per_atom": 3.64, "band_gap_eV": 0.0, "states_at_fermi_level_per_eV_per_atom": 0.45, "unenhanced_sommerfeld_coefficient_mJ_per_K2_per_mol_of_atoms": 1.07, "density_g_per_cm3": 4.82, "volume_Å3_per_atom": 14.11, "magnetic_order": "antiferromagnetic", "kind_of_order_is_decided_in_this_method": true, "net_moment_μB_per_formula_unit": 0.0, "dimensions_of_bonding": 3, "is_polar": false, "nearest_neighbours_Å": {"Mn–Mn": 2.53, "Mn–Al": 2.57}, "neighbours": {"Mn1": "6 Mn at 2.53 Å and 6 Al at 2.60 Å [icosahedron]", "Mn2": "6 Mn (1 at 2.53, 3 at 2.73 and 2 at 2.82 Å) and 6 Al at 2.57 to 2.71 Å [distorted icosahedron]", "Mn3": "7 Al at 2.58 to 2.83 Å and 5 Mn (3 at 2.73 and 2 at 2.78 Å) [distorted icosahedron]", "Al1": "12 Mn (6 at 2.61 and 6 at 2.64 Å) [icosahedron]", "Al2": "6 Mn (2 at 2.58, 2 at 2.64 and 2 at 2.65 Å) and 7 Al at 2.81 to 3.19 Å", "Al3": "6 Mn at 2.57 to 2.83 Å and 7 Al at 2.64 to 3.19 Å"}, "lowest_mixture_of_other_formulas": [{"formula": "Mn3Al5", "space_group": "I4/mmm", "share_of_atoms": 0.5, "formation_energy_eV_per_atom": -0.283, "structure_is_from": "Alexandria"}, {"formula": "Mn5Al3", "space_group": "Cmmm", "share_of_atoms": 0.5, "formation_energy_eV_per_atom": -0.234, "structure_is_by_analogy": true}], "energy_above_that_mixture_meV_per_atom": 27}, "measured": ["Measured on MnAl (τ (L1_0), P4/mmm): density 5.2 g/cm³.", "Measured on MnAl (phase not stated): formation enthalpy -43.4 kJ/mol."], "notes_on_the_results": {"notes": ["The crystal lies 92 meV per atom above another structure of this formula, one from the Materials Project in space group P4/mmm. That structure has a formation energy of −0.324 eV per atom and 13.9 Å³ per atom, and is listed with 2 atoms in its primitive cell. On its own mesh of k-points, that structure's gap is zero in r²SCAN.", "The relaxed crystal is itself among the listed phases, one built by analogy with a form of MnGa.", "A non-collinear magnetic order, of which none was calculated, is likely to be lower.", "In its magnetic order, a distortion shifts atoms by up to 0.02 Å, which is averaged out in the structure that is given."]}, "run_times": {"relaxation_and_ground_state": ["The learned potential PET-OMat, first guess at the structure, which DFT may not use (26 atoms): 11 s on 4 vCPUs (AMD EPYC).", "r²SCAN single point (26 atoms, 3×3×3 k-mesh, spin-polarised): 21 s on 4 vCPUs (Intel Xeon).", "r²SCAN single point, 83 runs (spin-polarised): from 10 s to 4.7 min (both of those: 26 atoms, 5×5×5 k-mesh, light settings) on 16 vCPUs, summing to 61 min.", "r²SCAN relaxation, 8 runs (spin-polarised): from 21 s (26 atoms, 5×5×5 k-mesh, 7 steps) to 1.7 min (26 atoms, 5×5×5 k-mesh, 6 steps) on 16 vCPUs, summing to 9.1 min.", "r²SCAN single point with band energies (52 atoms, 144 k-points, bands at 124 k-points, spin-polarised): 3.2 min on 16 vCPUs (Intel Xeon).", "Together these used 20 vCPU-hours."]}}